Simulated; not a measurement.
{"series": "an adatom's exchange into the top layer, as the face changes (dopant: In; its sublattice: cation sites; crystal: AlN; cover: none)", "what_changes": "the face", "about": "These values are gathered from the members' own records, and the series may have further members that aren't given here. A pair of members is compared in the methods that have both. The methods disagree on it if two put it in opposite orders, each by more than any stated margin, and it's otherwise too close to tell if one is within that margin. Signs are counted likewise. A percentage is null where the mean size is within the margin. Agreement between methods doesn't show that they're right.", "quantities": [{"quantity": "the barrier from the lowest earlier minimum on the surface to the saddle, in eV", "methods_and_checks": ["Plane-wave PAW DFT on slabs in the DFT code, with no zero-point terms. A learned potential proposed the structures, r²SCAN+rVV10 converged them, and any other method is a single point on those. This sort of step hasn't been checked against measurements. Where 17 of our saddles' energies from the gas were set against experiments, mostly for small molecules on silicon and metals, r²SCAN+rVV10 was off by 0.38 eV on average (70% of their mean size), and too low in 16. On the same structures the error was 0.30 eV (55%) in rev-vdW-DF2, 0.28 eV (51%) in RPBE. RPBE has no dispersion term, so can put a state that dispersion binds, as it does a large adsorbed molecule, far too high. The methods' agreement is therefore also counted without it."], "members": [{"member": "(10-10)", "r²SCAN+rVV10": 2.93, "HSE06-D3(BJ)": 3.02, "rev-vdW-DF2": 2.81, "RPBE": 2.8, "ωB97M-V": 3.11}, {"member": "(11-20)", "r²SCAN+rVV10": 3.39, "HSE06-D3(BJ)": 3.44, "rev-vdW-DF2": 3.2, "RPBE": 3.27}], "agreement": {"margin": 0.03, "all methods but RPBE": {"on_each_member's_sign": {"agree": 2, "disagree": 0}, "on_each_pair's_order": {"agree": 1, "disagree": 0}}, "all methods": {"on_each_member's_sign": {"agree": 2, "disagree": 0}, "on_each_pair's_order": {"agree": 1, "disagree": 0}}, "HSE06-D3(BJ) against r²SCAN+rVV10": {"on_each_member's_sign": {"agree": 2, "disagree": 0}, "on_each_pair's_order": {"agree": 1, "disagree": 0}, "mean_difference": 0.07, "mean_absolute_difference_as_percent_of_the_mean_size": 2.2, "mean_absolute_difference_in_changes_between_members_as_percent_of_their_mean_size": 8.7}, "rev-vdW-DF2 against r²SCAN+rVV10": {"on_each_member's_sign": {"agree": 2, "disagree": 0}, "on_each_pair's_order": {"agree": 1, "disagree": 0}, "mean_difference": -0.155, "mean_absolute_difference_as_percent_of_the_mean_size": 4.9, "mean_absolute_difference_in_changes_between_members_as_percent_of_their_mean_size": 15.2}, "RPBE against r²SCAN+rVV10": {"on_each_member's_sign": {"agree": 2, "disagree": 0}, "on_each_pair's_order": {"agree": 1, "disagree": 0}, "mean_difference": -0.125, "mean_absolute_difference_as_percent_of_the_mean_size": 4.0, "mean_absolute_difference_in_changes_between_members_as_percent_of_their_mean_size": 2.2}}}, {"quantity": "the largest rise on the whole way from the reactants to the products, any desorption included, in eV", "methods_and_checks": ["Plane-wave PAW DFT on slabs in the DFT code, with no zero-point terms. A learned potential proposed the structures, r²SCAN+rVV10 converged them, and any other method is a single point on those. This sort of step hasn't been checked against measurements. Where 17 of our saddles' energies from the gas were set against experiments, mostly for small molecules on silicon and metals, r²SCAN+rVV10 was off by 0.38 eV on average (70% of their mean size), and too low in 16. On the same structures the error was 0.30 eV (55%) in rev-vdW-DF2, 0.28 eV (51%) in RPBE. RPBE has no dispersion term, so can put a state that dispersion binds, as it does a large adsorbed molecule, far too high. The methods' agreement is therefore also counted without it."], "members": [{"member": "(10-10)", "r²SCAN+rVV10": 2.93, "HSE06-D3(BJ)": 3.02, "rev-vdW-DF2": 2.81, "RPBE": 2.8, "ωB97M-V": 3.11}, {"member": "(11-20)", "r²SCAN+rVV10": 3.39, "HSE06-D3(BJ)": 3.44, "rev-vdW-DF2": 3.2, "RPBE": 3.27}], "agreement": {"margin": 0.03, "all methods but RPBE": {"on_each_member's_sign": {"agree": 2, "disagree": 0}, "on_each_pair's_order": {"agree": 1, "disagree": 0}}, "all methods": {"on_each_member's_sign": {"agree": 2, "disagree": 0}, "on_each_pair's_order": {"agree": 1, "disagree": 0}}, "HSE06-D3(BJ) against r²SCAN+rVV10": {"on_each_member's_sign": {"agree": 2, "disagree": 0}, "on_each_pair's_order": {"agree": 1, "disagree": 0}, "mean_difference": 0.07, "mean_absolute_difference_as_percent_of_the_mean_size": 2.2, "mean_absolute_difference_in_changes_between_members_as_percent_of_their_mean_size": 8.7}, "rev-vdW-DF2 against r²SCAN+rVV10": {"on_each_member's_sign": {"agree": 2, "disagree": 0}, "on_each_pair's_order": {"agree": 1, "disagree": 0}, "mean_difference": -0.155, "mean_absolute_difference_as_percent_of_the_mean_size": 4.9, "mean_absolute_difference_in_changes_between_members_as_percent_of_their_mean_size": 15.2}, "RPBE against r²SCAN+rVV10": {"on_each_member's_sign": {"agree": 2, "disagree": 0}, "on_each_pair's_order": {"agree": 1, "disagree": 0}, "mean_difference": -0.125, "mean_absolute_difference_as_percent_of_the_mean_size": 4.0, "mean_absolute_difference_in_changes_between_members_as_percent_of_their_mean_size": 2.2}}}, {"quantity": "the reaction energy, in eV", "methods_and_checks": ["Plane-wave PAW DFT on slabs in the DFT code, with no zero-point terms. A learned potential proposed the structures, r²SCAN+rVV10 converged them, and any other method is a single point on those. This sort of step hasn't been checked against measurements. Where 17 of our saddles' energies from the gas were set against experiments, mostly for small molecules on silicon and metals, r²SCAN+rVV10 was off by 0.38 eV on average (70% of their mean size), and too low in 16. On the same structures the error was 0.30 eV (55%) in rev-vdW-DF2, 0.28 eV (51%) in RPBE. RPBE has no dispersion term, so can put a state that dispersion binds, as it does a large adsorbed molecule, far too high. The methods' agreement is therefore also counted without it."], "members": [{"member": "(10-10)", "r²SCAN+rVV10": 2.21, "HSE06-D3(BJ)": 2.28, "rev-vdW-DF2": 2.17, "RPBE": 2.25, "ωB97M-V": 2.23}, {"member": "(11-20)", "r²SCAN+rVV10": 2.83, "HSE06-D3(BJ)": 2.84, "rev-vdW-DF2": 2.77, "RPBE": 2.81}], "agreement": {"margin": 0.03, "all methods but RPBE": {"on_each_member's_sign": {"agree": 2, "disagree": 0}, "on_each_pair's_order": {"agree": 1, "disagree": 0}}, "all methods": {"on_each_member's_sign": {"agree": 2, "disagree": 0}, "on_each_pair's_order": {"agree": 1, "disagree": 0}}, "HSE06-D3(BJ) against r²SCAN+rVV10": {"on_each_member's_sign": {"agree": 2, "disagree": 0}, "on_each_pair's_order": {"agree": 1, "disagree": 0}, "mean_difference": 0.04, "mean_absolute_difference_as_percent_of_the_mean_size": 1.6, "mean_absolute_difference_in_changes_between_members_as_percent_of_their_mean_size": 9.7}, "rev-vdW-DF2 against r²SCAN+rVV10": {"on_each_member's_sign": {"agree": 2, "disagree": 0}, "on_each_pair's_order": {"agree": 1, "disagree": 0}, "mean_difference": -0.05, "mean_absolute_difference_as_percent_of_the_mean_size": 2.0, "mean_absolute_difference_in_changes_between_members_as_percent_of_their_mean_size": 3.2}, "RPBE against r²SCAN+rVV10": {"on_each_member's_sign": {"agree": 2, "disagree": 0}, "on_each_pair's_order": {"agree": 1, "disagree": 0}, "mean_difference": 0.01, "mean_absolute_difference_as_percent_of_the_mean_size": 1.2, "mean_absolute_difference_in_changes_between_members_as_percent_of_their_mean_size": 9.7}}}]}